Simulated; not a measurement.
{"formula": "Sr6ScGa(BO3)6", "space_group": "R-3", "property": "band gap under pressure", "method": {"name": "r²SCAN, from cells of slightly less and more volume with the shape and atoms relaxed, at 0 K", "program": "dft", "known_error": "In our tests of r²SCAN on nine mostly stiff crystals without moments, the gap's dE/d ln V was on average 1.0 eV from the measured one and its dE/dP 7 meV per GPa, though a soft crystal's error per GPa can be many times that."}, "notes": ["The remaining notes are on the crystal's structure and ground state.", "The gap in r²SCAN is typically 20 to 30% too narrow, by our tests."], "structure": {"cell": {"a": 12.069, "c": 9.051}, "sites": [["Sr", "18f", 0.0404, 0.4721, 0.3053], ["Sc", "3a", 0, 0, 0], ["Ga", "3b", 0, 0, 0.5], ["B", "18f", 0.0559, 0.1883, 0.2367], ["O", "18f", 0.0091, 0.264, 0.188], ["O", "18f", 0.0292, 0.8766, 0.1428], ["O", "18f", 0.0463, 0.157, 0.3853]], "relaxed_in": "r²SCAN", "starting_structure": "a calculated one from the Materials Cloud three-dimensional crystals database, as copied in the data set Massive Atomic Diversity"}, "values": {"gap_slope_with_pressure_meV_per_GPa": 31.2, "gap_slope_with_log_volume_eV": -2.98, "least_direct_gap_slope_with_log_volume_eV": -2.98, "hydrostatic_bulk_modulus_GPa": 95.4}, "ground_state": {"method": "r²SCAN", "program": "dft", "energy_above_hull_meV_per_atom": 0, "band_gap_eV": 5.35, "magnetic_order": "none"}, "notes_on_the_results": {"notes": ["With 2% less and more volume (steps of 0.02 in ln V), and the shape and atoms relaxed, the pressure changes by +2.01 and −1.81 GPa, which is a bulk modulus of 95.4 GPa. Each 1% of volume changes a by 0.40% and c by 0.20%.", "The r²SCAN gap changes by +60 meV when squeezed and by −60 meV when stretched, so dE/d ln V is −2.98 eV and dE/dP is 31.2 meV per GPa.", "The gap stays direct, so the least direct gap has nearly the same slope."]}, "run_times": {"this_property": ["r²SCAN relaxation in a fixed cell, 5 runs (32 atoms, 100 k-points): from 9 s (1 step) to 28 s (5 steps) on 16 vCPUs (AMD EPYC), summing to 97 s.", "r²SCAN single point with band energies, 3 runs (32 atoms, 3×3×3 k-mesh, bands at 15 k-points): 6 to 8 s each on 16 vCPUs (AMD EPYC), summing to 21 s.", "Together these used 31 vCPU-minutes."]}}